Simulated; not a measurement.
{"formula": "Ba2Rh2Sn2N", "space_group": "C2/m", "property": "Bader charges", "method": {"name": "r²SCAN, with Bader's analysis of the density", "program": "our DFT code", "known_error": "In our tests on over 100 crystals, our DFT code's and VASP's mean charges of an element differed by 0.01 e in the median, and by about 0.3 e at most, in perchlorates, where our DFT code's match a calculation with all the electrons."}, "notes": ["A Bader charge is not an oxidation state: in a salt it's usually smaller, and in an alloy it also counts how the atoms share the space.", "Our own script averages the atoms' charges, and gives any maximum of the density on a bond between two like atoms of a non-metal or metalloid to those atoms.", "Electrons between the atoms, as in an electride, count as an atom's unless the density has a maximum there.", "The values leave out spin–orbit coupling."], "structure": {"cell": {"a": 12.393, "b": 4.408, "c": 7.95, "beta": 124.25}, "sites": [["Ba", "4i", 0.4405, 0, 0.1866], ["Rh", "4i", 0.1699, 0, 0.2314], ["Sn", "4i", 0.1954, 0, 0.593], ["N", "2a", 0, 0, 0]], "relaxed_in": "r²SCAN", "starting_structure": "a calculated one from the Alexandria database"}, "values": {"mean_charges_e": {"Ba": 1.3, "Rh": -0.62, "Sn": -0.1, "N": -1.17}, "mean_basin_volumes_Å3": {"Ba": 28.1, "Rh": 24.5, "Sn": 30.3, "N": 13.7}}, "ground_state": {"method": "r²SCAN", "program": "our DFT code", "energy_above_hull_meV_per_atom": 27, "magnetic_order": "none"}, "run_times": {"this_property": ["Our DFT code, r²SCAN single point with Bader charges (7 atoms, 540 k-points): 11 s on 16 vCPUs (AMD EPYC)."]}}